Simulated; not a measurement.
{"material": "amorphous Al₀.₉Hf₀.₁O₁.₁₃N₀.₂₈ on GaN", "family": "amorphous insulators on GaN and silicon carbide", "design": {"channel": "GaN", "host": "Al", "guest": "Hf", "share": 0.1, "nitrogen": 0.2}, "what": "one cell of amorphous Al₀.₉Hf₀.₁O₁.₁₃N₀.₂₈", "formula": "Al46Hf5N14O58", "method": "Quenched from the melt with the learned potential PET-MAD, which also gave the vibrations, and relaxed with its cell in r²SCAN (our DFT code). The gap with vibrations is from one snapshot, so its difference from the gap at rest is noisy. A gap is at Γ. It passes over one filled level for every 20 anions, and up to as many empty ones that are spread over fewer than ten atoms. Our DFT code is version 0.2.0, and VASP is version 6.6.1, in our patched build r10. PET-MAD gives forces in two ways, as the gradient of its energy and by a quicker direct prediction, which needn't agree with it. This cell was quenched with the gradient, and the glasses in the method's own check against measurements with the direct forces. The optical permittivity is from r²SCAN in VASP.", "check_against_measurements": {"summary": "Barriers for holes were compared with 18 photoemission values from three groups, mostly of simple oxides on GaN. A change of insulator within one group's values was 0.63 eV off, against 1.03 eV for predicting no change, but among the metal oxides alone it was hardly better than predicting no change. Barriers for electrons failed the same check (1.6 eV off, no better than no change), and oxynitrides, the interface's own dipole and the other properties are unchecked.", "properties": {"barrier for holes": {"bar": "missed, with an error in a change of 0.63 eV, where 0.5 was allowed and predicting no change gives 1.03", "least_change_taken_as_resolved": "0.65 eV"}}, "failed": {"barrier for electrons": "an error in a change of 1.63 eV, against a bar of 0.50 and 1.60 for predicting no change"}}, "known_limit": "Against 12 measured cases on GaN and SiC, ten of this method's conduction edges were within about 0.8 eV, as often high as low. MgO's was about 3 eV too low, and that of an oxide of Al and Ti 1.5 eV too high. So a change in the barrier for electrons between insulators was no better than predicting none.", "caveats": ["By our own rule, a cell is partly crystallised if its cations' strongest Bragg peak is over half a perfect crystal's. Glassy ones have 0.15 to 0.4 of it, and some lie between.", "The hybrid's gaps of these glasses can miss those of real films by about 2 eV either way. Silica's is 9.9 eV against a measured 8.9 (Afanas'ev and Stesmans, 2000), and MgO's barriers on GaN are 2.3 eV for holes and 0.1 for electrons, against a measured 1.2 and 2.8 (Supardan and colleagues, 2019)."], "quench_ps": 13.8, "partly_crystallised": false, "density_g_cm3": 3.708, "optical_permittivity_zz": 3.12, "gap_ev": {"r2scan": 3.805, "hse06": 4.721, "dielectric_dependent_pbe0": 6.075, "dielectric_dependent_pbe0_with_vibrations": 5.924}, "cations": {"Al": {"anions_around": 4.348, "median_bond_angstrom": 1.827}, "Hf": {"anions_around": 5.8, "median_bond_angstrom": 2.142}}, "largest_force_left_ev_angstrom": 0.021, "structure_from_learned_potential": {"lattice_angstrom": [[11.347, 0.0, 0.0], [0.0, 11.347, 0.0], [0.0, 0.0, 11.347]], "sites_fractional": [["Hf", 0.9244, 0.2725, 0.2932], ["O", 0.1515, 0.0988, 0.6002], ["N", 0.6389, 0.5759, 0.3068], ["O", 0.8416, 0.6552, 0.4045], ["O", 0.8474, 0.4161, 0.6913], ["O", 0.534, 0.1604, 0.3639], ["O", 0.2375, 0.2132, 0.8132], ["Al", 0.9806, 0.6011, 0.1176], ["N", 0.9599, 0.3821, 0.4645], ["Hf", 0.1182, 0.772, 0.5848], ["O", 0.6819, 0.2112, 0.0107], ["N", 0.6586, 0.9819, 0.0432], ["N", 0.2212, 0.3446, 0.6224], ["N", 0.6195, 0.5489, 0.8154], ["Al", 0.4947, 0.4429, 0.8259], ["O", 0.0042, 0.4887, 0.0122], ["Al", 0.3517, 0.8096, 0.2283], ["Al", 0.246, 0.9802, 0.14], ["Hf", 0.9938, 0.5595, 0.4284], ["Al", 0.8012, 0.9633, 0.32], ["O", 0.3229, 0.0605, 0.4462], ["Al", 0.1997, 0.5677, 0.2807], ["Al", 0.2685, 0.1897, 0.6613], ["Al", 0.3772, 0.8886, 0.7343], ["Al", 0.3681, 0.9309, 0.5125], ["Hf", 0.32, 0.485, 0.5369], ["Al", 0.1816, 0.2187, 0.2539], ["O", 0.2192, 0.0927, 0.0233], ["O", 0.0939, 0.9337, 0.4607], ["Al", 0.9617, 0.9824, 0.9237], ["Al", 0.5735, 0.0967, 0.9678], ["Al", 0.0573, 0.598, 0.8995], ["O", 0.9117, 0.0777, 0.024], ["O", 0.0386, 0.0656, 0.8107], ["Al", 0.6763, 0.1944, 0.3107], ["Al", 0.7748, 0.0928, 0.0814], ["Al", 0.1792, 0.7832, 0.9837], ["O", 0.9286, 0.8593, 0.2906], ["O", 0.5032, 0.7588, 0.1982], ["O", 0.1033, 0.7182, 0.4209], ["Al", 0.6176, 0.846, 0.1263], ["O", 0.7851, 0.2187, 0.4308], ["Al", 0.6872, 0.4491, 0.6852], ["N", 0.3137, 0.8366, 0.0533], ["Al", 0.2116, 0.3816, 0.7962], ["O", 0.5879, 0.0223, 0.8279], ["Al", 0.4679, 0.3261, 0.3128], ["N", 0.7978, 0.1121, 0.2415], ["O", 0.6098, 0.752, 0.4829], ["N", 0.7548, 0.9591, 0.475], ["Al", 0.1811, 0.0354, 0.8782], ["Al", 0.6915, 0.6212, 0.4482], ["O", 0.34, 0.2372, 0.264], ["Al", 0.3035, 0.2114, 0.9605], ["Al", 0.8688, 0.794, 0.7552], ["O", 0.6941, 0.581, 0.5985], ["O", 0.3815, 0.8192, 0.4096], ["O", 0.4425, 0.1637, 0.9892], ["O", 0.196, 0.6733, 0.8641], ["Al", 0.5307, 0.0689, 0.6891], ["O", 0.6863, 0.3599, 0.5529], ["O", 0.9858, 0.873, 0.6698], ["Al", 0.6112, 0.6035, 0.9661], ["Al", 0.9554, 0.5248, 0.7126], ["O", 0.4908, 0.3839, 0.9719], ["O", 0.2011, 0.4869, 0.1496], ["O", 0.0806, 0.4751, 0.7932], ["O", 0.1018, 0.9101, 0.9411], ["Al", 0.8248, 0.7399, 0.2725], ["Al", 0.1652, 0.0693, 0.4372], ["O", 0.8465, 0.889, 0.8782], ["O", 0.9314, 0.6515, 0.8082], ["O", 0.3478, 0.4861, 0.7822], ["O", 0.3883, 0.9783, 0.2192], ["O", 0.4439, 0.6069, 0.9938], ["Al", 0.0773, 0.8477, 0.3324], ["O", 0.4239, 0.1757, 0.6455], ["O", 0.8357, 0.6374, 0.1563], ["Al", 0.5453, 0.2782, 0.5788], ["O", 0.4288, 0.5865, 0.4297], ["Al", 0.4816, 0.606, 0.2771], ["N", 0.2395, 0.3632, 0.9706], ["O", 0.3099, 0.0029, 0.8038], ["Al", 0.6125, 0.339, 0.0639], ["O", 0.5534, 0.3557, 0.7169], ["O", 0.3984, 0.7684, 0.8266], ["O", 0.6399, 0.146, 0.6118], ["Al", 0.6148, 0.6695, 0.7047], ["O", 0.239, 0.6322, 0.6245], ["Al", 0.0129, 0.0475, 0.6601], ["O", 0.8337, 0.3999, 0.2342], ["N", 0.4931, 0.9279, 0.6177], ["Al", 0.1188, 0.3459, 0.494], ["N", 0.7054, 0.8068, 0.7187], ["O", 0.6698, 0.4893, 0.0623], ["Al", 0.7368, 0.5155, 0.2012], ["O", 0.604, 0.3056, 0.2205], ["O", 0.1203, 0.2185, 0.4037], ["N", 0.1856, 0.481, 0.4192], ["O", 0.054, 0.7004, 0.0281], ["N", 0.0606, 0.2872, 0.1809], ["O", 0.2688, 0.8638, 0.6194], ["O", 0.0005, 0.617, 0.5956], ["O", 0.1883, 0.8513, 0.2298], ["Al", 0.6813, 0.8908, 0.8879], ["Al", 0.437, 0.7655, 0.9808], ["Al", 0.322, 0.6442, 0.7596], ["Al", 0.7688, 0.1003, 0.538], ["O", 0.4621, 0.6623, 0.6489], ["Al", 0.8389, 0.3194, 0.5546], ["O", 0.4493, 0.3552, 0.4706], ["N", 0.6077, 0.7665, 0.9778], ["Al", 0.1094, 0.3862, 0.0684], ["O", 0.7196, 0.8484, 0.2439], ["O", 0.1754, 0.0657, 0.2637], ["Hf", 0.3565, 0.4734, 0.0663], ["Al", 0.4005, 0.0968, 0.3143], ["Al", 0.4595, 0.7178, 0.5008], ["O", 0.0423, 0.5945, 0.2572], ["O", 0.8987, 0.1472, 0.6112], ["Al", 0.6555, 0.8738, 0.5705], ["O", 0.3231, 0.6514, 0.2421], ["O", 0.4373, 0.4547, 0.2217]]}, "structure_after_r2scan": {"lattice_angstrom": [[11.133, 0.061, 0.025], [0.061, 11.448, 0.349], [0.025, 0.349, 11.458]], "sites_fractional": [["Hf", 0.9225, 0.2794, 0.3], ["O", 0.1489, 0.0985, 0.5996], ["N", 0.6396, 0.5743, 0.312], ["O", 0.8427, 0.6557, 0.4039], ["O", 0.8539, 0.4122, 0.6992], ["O", 0.5276, 0.1536, 0.3501], ["O", 0.2258, 0.2119, 0.8212], ["Al", 0.9806, 0.6047, 0.1194], ["N", 0.9608, 0.3807, 0.4671], ["Hf", 0.1147, 0.7703, 0.5833], ["O", 0.6861, 0.2109, 0.01], ["N", 0.6614, 0.9801, 0.0413], ["N", 0.2194, 0.3401, 0.6279], ["N", 0.6237, 0.5459, 0.8189], ["Al", 0.4969, 0.4413, 0.8289], ["O", 0.0004, 0.496, 0.0162], ["Al", 0.351, 0.8073, 0.2258], ["Al", 0.2466, 0.9799, 0.1371], ["Hf", 0.9968, 0.5603, 0.4327], ["Al", 0.7995, 0.9617, 0.3205], ["O", 0.3258, 0.0594, 0.4443], ["Al", 0.201, 0.5607, 0.2766], ["Al", 0.2669, 0.1801, 0.6737], ["Al", 0.3705, 0.8917, 0.731], ["Al", 0.3702, 0.9274, 0.5101], ["Hf", 0.3185, 0.4815, 0.541], ["Al", 0.1807, 0.2222, 0.2531], ["O", 0.2141, 0.0866, 0.0192], ["O", 0.0944, 0.935, 0.4574], ["Al", 0.9591, 0.9775, 0.9193], ["Al", 0.5771, 0.0985, 0.9634], ["Al", 0.0572, 0.6015, 0.9002], ["O", 0.9162, 0.0621, 0.0256], ["O", 0.028, 0.0716, 0.8063], ["Al", 0.6742, 0.1876, 0.3044], ["Al", 0.7789, 0.088, 0.0825], ["Al", 0.1814, 0.784, 0.9771], ["O", 0.9285, 0.8617, 0.2906], ["O", 0.5031, 0.755, 0.2005], ["O", 0.1011, 0.7209, 0.4236], ["Al", 0.6164, 0.8441, 0.1272], ["O", 0.7764, 0.2227, 0.4215], ["Al", 0.6915, 0.4454, 0.6886], ["N", 0.3141, 0.8354, 0.0516], ["Al", 0.2106, 0.3809, 0.7983], ["O", 0.5897, 0.0229, 0.8272], ["Al", 0.4697, 0.3204, 0.3145], ["N", 0.799, 0.1099, 0.2393], ["O", 0.61, 0.7533, 0.4846], ["N", 0.7531, 0.9633, 0.4738], ["Al", 0.1764, 0.045, 0.8728], ["Al", 0.6904, 0.6219, 0.4488], ["O", 0.3398, 0.2439, 0.2545], ["Al", 0.2981, 0.2101, 0.9645], ["Al", 0.866, 0.796, 0.7544], ["O", 0.6942, 0.5778, 0.5995], ["O", 0.3798, 0.8186, 0.4128], ["O", 0.4408, 0.1601, 0.9792], ["O", 0.1961, 0.676, 0.8596], ["Al", 0.5293, 0.066, 0.6875], ["O", 0.6942, 0.3562, 0.5638], ["O", 0.9846, 0.8774, 0.6692], ["Al", 0.6136, 0.6042, 0.9642], ["Al", 0.9548, 0.5259, 0.719], ["O", 0.4976, 0.3814, 0.977], ["O", 0.2019, 0.4895, 0.1453], ["O", 0.0819, 0.478, 0.8012], ["O", 0.1044, 0.9106, 0.9282], ["Al", 0.8271, 0.7434, 0.2711], ["Al", 0.1669, 0.0702, 0.4417], ["O", 0.8439, 0.8875, 0.8738], ["O", 0.9301, 0.6528, 0.8067], ["O", 0.3475, 0.4855, 0.7842], ["O", 0.3925, 0.9757, 0.2119], ["O", 0.4432, 0.6048, 0.9957], ["Al", 0.0786, 0.8519, 0.3336], ["O", 0.4245, 0.18, 0.6535], ["O", 0.8341, 0.6473, 0.1566], ["Al", 0.5477, 0.281, 0.5861], ["O", 0.4335, 0.5835, 0.4383], ["Al", 0.4798, 0.6033, 0.2823], ["N", 0.2407, 0.3611, 0.9741], ["O", 0.2993, 0.0131, 0.7824], ["Al", 0.6262, 0.3406, 0.0643], ["O", 0.5522, 0.3593, 0.7194], ["O", 0.3952, 0.7707, 0.826], ["O", 0.6379, 0.1444, 0.6078], ["Al", 0.6189, 0.6669, 0.7035], ["O", 0.2395, 0.6296, 0.6215], ["Al", 0.0087, 0.0466, 0.6597], ["O", 0.8405, 0.4109, 0.2333], ["N", 0.4922, 0.9304, 0.6181], ["Al", 0.1217, 0.34, 0.4957], ["N", 0.705, 0.8036, 0.7147], ["O", 0.6753, 0.4923, 0.0649], ["Al", 0.7359, 0.5224, 0.2035], ["O", 0.6088, 0.3083, 0.2177], ["O", 0.1222, 0.2193, 0.4026], ["N", 0.1878, 0.4779, 0.4201], ["O", 0.0542, 0.7027, 0.0236], ["N", 0.0561, 0.2894, 0.1808], ["O", 0.2664, 0.8595, 0.6187], ["O", 0.9988, 0.615, 0.5964], ["O", 0.1875, 0.8569, 0.2283], ["Al", 0.6797, 0.8933, 0.8927], ["Al", 0.4363, 0.7636, 0.9787], ["Al", 0.3239, 0.6454, 0.7558], ["Al", 0.7648, 0.1034, 0.5294], ["O", 0.4627, 0.665, 0.6536], ["Al", 0.8468, 0.315, 0.5669], ["O", 0.4539, 0.3494, 0.4692], ["N", 0.6084, 0.7659, 0.9803], ["Al", 0.108, 0.3902, 0.068], ["O", 0.7155, 0.8503, 0.2482], ["O", 0.1902, 0.0709, 0.2641], ["Hf", 0.3625, 0.4654, 0.0686], ["Al", 0.3904, 0.0933, 0.3024], ["Al", 0.458, 0.7132, 0.5024], ["O", 0.0436, 0.5983, 0.2588], ["O", 0.8936, 0.1511, 0.6064], ["Al", 0.653, 0.8734, 0.5688], ["O", 0.3202, 0.6531, 0.2521], ["O", 0.4356, 0.457, 0.2284]]}, "run_times": ["r²SCAN and HSE06 on the channel's crystal in our DFT code (4 atoms): 11 s on 16 vCPUs (Intel Xeon).", "melt and quench of the insulator on the channel with PET-MAD, 10 runs (306 atoms): 625 to 2,075 s each on 16 vCPUs (AMD EPYC, Intel Xeon).", "r²SCAN relaxation of the stack in our DFT code, 10 runs (396 atoms): 451 to 1,004 s each on 16 vCPUs (Intel Xeon).", "melt, quench and vibrations of the glass with PET-MAD, on its energy's gradient, 6 runs (123 atoms): 5,003 to 5,101 s each on 4 vCPUs (AMD EPYC).", "r²SCAN relaxation of the glass in our DFT code, 6 runs (123 atoms): 143 to 293 s each on 16 vCPUs (AMD EPYC).", "levels of the glass in our DFT code, once with HSE06 and twice with dielectric-dependent PBE0, 6 runs (123 atoms): 198 to 424 s each on 16 vCPUs (AMD EPYC, Intel Xeon)."]}